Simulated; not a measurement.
{"formula": "Ca3Y3AgS8", "space_group": "R-3m", "property": "lattice thermal conductivity", "of": {"temperature_K": 300}, "method": {"name": "the phonons' Boltzmann equation with three-phonon, four-phonon and isotope scattering, and wave-like tunnelling between branches, on forces from r²SCAN", "program": "The DFT code, phono3py 4.13 and FourPhonon 1.3, with our own scripts for the force constants", "known_error": "In our tests near 300 K, some in PBEsol, crystals that were too anharmonic for this method or had imaginary modes came out at 0.3 to 4 times the measured value."}, "notes": ["The crystal is taken as perfectly ordered, and any mixing of its elements on one kind of site, as in a solid solution, would usually lower the conductivity, and greatly if their masses differ widely.", "Wavevectors q are in the reciprocal axes of the conventional cell.", "The remaining notes are on the crystal's structure and ground state.", "r²SCAN puts Cu's and Ag's filled d levels too high, so such a compound's gap is typically 0.6 to 1.1 eV too narrow, and can close."], "caution": "Some of these results are doubtful; see the notes after them.", "values": {"conductivity_W_per_m_K": null}, "structure": {"cell": {"a": 7.891, "c": 19.475}, "sites": [["Ag", "3a", 0, 0, 0], ["Ca", "9d", 0.5, 0, 0.5], ["Y", "9e", 0.5, 0, 0], ["S", "6c", 0, 0, 0.2522], ["S", "18h", 0.1624, 0.8376, 0.5864]], "relaxed_in": "r²SCAN", "starting_structure": "a calculated one from the Alexandria database"}, "ground_state": {"method": "r²SCAN", "program": "dft", "energy_above_hull_meV_per_atom": 98, "magnetic_order": "none"}, "notes_on_the_results": {"notes": ["The conductivity isn't settled, since at 300 K the calculated widths of its phonons are on average 29.6% of their frequencies, counting none as over 100%, and we trust this perturbation theory only up to 8%. Without four-phonon scattering, whose calculated rates are unsure once they are so high, the mean width would be 14.2%. The fitted force constants give no imaginary phonon.", "The solution itself came to 0.65 W/(m K), as a mean over directions. That and the figures below may be far off, and count as no values. In our tests, crystals that were too anharmonic mostly came out at 0.4 to 0.9 times their measured conductivities, but CuI at 4 times. The force constants were fitted to the forces in 84 randomly displaced supercells, with Born charges found by perturbation theory with r²SCAN.", "By direction, the solution came to 0.68 W/(m K) in the plane of a and b, and 0.59 along c.", "The heat capacity is 1.65 MJ/(m³ K). In displacements as large as classical thermal motion's, the cubic forces are 19% of the harmonic ones. The strongest bonds set that figure, which says little of a loosely held atom. Over all the modes, most of which carry little heat, the phonons' widths are on average 29.6% of their frequencies, and would be 14.2% without four-phonon scattering. Four-phonon collisions make 33% of the scattering of those that carry the heat.", "Half of the heat is carried by phonons below 76 cm⁻¹, and nine tenths below 267, in a spectrum that reaches 344. Half is carried by free paths of over 2.2 nm, in modes that hold 2.8% of the heat capacity. Half is carried by phonons that are faster than 2.1 km/s, and half by those that live longer than 1.1 ps. These medians follow whichever modes still carry the heat, so more scattering can raise them.", "By frequency, in steps of 50 cm⁻¹ from zero, the shares of the heat are 9, 56, 4, 5, 9 and 14%, with 3% above 300. By branch, counted from the lowest at each wavevector, the first 6 carry 0, 0, 0, 24, 18 and 18%, and the other 39 together 40%.", "These are the 8 modes with the largest shares of the heat on this mesh of 441 wavevectors, each with its number of equivalent wavevectors, its frequency, speed and lifetime, and their joint share: branch 6 at q = (0, 1/7, 1/3), ×6, 60 cm⁻¹, 6.0 km/s, 1.5 ps, 4.0%; branch 6 at q = (1/7, 0, 1/3), ×6, 54 cm⁻¹, 5.5 km/s, 1.4 ps, 3.2%; branch 5 at q = (1/7, 2/7, 1), ×12, 74 cm⁻¹, 3.4 km/s, 1.7 ps, 2.0%; branch 6 at q = (1/7, 1/7, 0), ×6, 71 cm⁻¹, 5.0 km/s, 1.1 ps, 1.7%; branch 4 at q = (1/7, 2/7, 1/3), ×12, 57 cm⁻¹, 2.5 km/s, 2.5 ps, 1.7%; branch 6 at q = (2/7, 0, 0), ×6, 83 cm⁻¹, 4.9 km/s, 1.1 ps, 1.6%; branch 5 at q = (0, 2/7, 1), ×6, 67 cm⁻¹, 3.3 km/s, 2.5 ps, 1.4%; branch 6 at q = (1/7, 0, 0), ×6, 44 cm⁻¹, 6.2 km/s, 0.37 ps, 1.3%. The modes nearest Γ also stand for the longer waves that the mesh misses, so their shares, and those of the lowest frequencies, depend on the mesh. The four-phonon rates are sampled at random, so the lifetime and share of a mode that is scattered mostly that way can be far off.", "It would be 45% higher without four-phonon scattering, the same with one isotope of each element, and the same by relaxation times. Tunnelling between modes gives 49% of it, or 0.32 W/(m K), which is left out of the shares of the heat above. Our own correction for the longest sound waves, which phono3py's mesh samples poorly, gives 3% of the conductivity. In grains of 100 nm, whose walls scatter every phonon, it is 0.64 W/(m K), or 98% as much. That includes 0.32 W/(m K) of tunnelling, which was calculated again with the walls' scattering added to the modes' widths. Of the heat in those grains, tunnelling aside, half is carried below 77 cm⁻¹ and nine tenths below 267, and the lowest three branches carry 0%. With tunnelling, the conductivity within such a grain is 0.67 W/(m K) along a, 0.67 along b and 0.58 along c. Tunnelling isn't calculated again for the mean values without four-phonon scattering and with one isotope of each element, but is held at 0.32 W/(m K).", "By the fitted force constants, the lowest optical mode at Γ is 11 cm⁻¹, moving the atoms mostly perpendicular to c, with 80% of its kinetic energy on Ag; and the lowest mode of the waves that double the cell, at q = (0, 0, 3/2), is 12 cm⁻¹, moving the atoms mostly perpendicular to c, with 94% of its kinetic energy on Ag. Under 40 cm⁻¹ the fit can be off by tens of cm⁻¹, and can hide a weak instability. A mode can be low because its atoms are heavy, so these shares needn't show which atom is held most loosely.", "At 300 K its phonons are strongly damped. Heat then also shifts their frequencies, which is left out, and can change the value by a third or more.", "In its harmonic spectrum, by frozen waves, a mode at Γ or on the zone's boundary is too soft, beside the calculation's noise, to be sure of its frequency or that it's real."]}, "run_times": {"this_property": ["Drawing of randomly displaced supercells: 1 s on 4 vCPUs (AMD EPYC).", "r²SCAN single point, 88 runs: from 16 s (45 atoms, 24 k-points) to 3.0 min (75 atoms, 3×3×3 k-mesh) on 16 vCPUs, summing to 78 min.", "r²SCAN DFPT permittivity and Born charges with their ground state (15 atoms, 5×5×5 k-mesh, further k-points of its own for the field's response): 82 s on 16 vCPUs (Intel Xeon).", "phono3py and FourPhonon, phonon Boltzmann transport with three-phonon scattering and randomly sampled four-phonon processes, after a fit of force constants to given forces (15 atoms, 441 three-phonon q-points): 2.8 min on 16 vCPUs (Intel Xeon).", "Together these used 22 vCPU-hours."]}}